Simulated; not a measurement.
{"formula": "UVSe3", "space_group": "Pnma", "property": "lattice thermal conductivity", "of": {"temperature_K": 300}, "method": {"name": "the phonons' Boltzmann equation with three-phonon, four-phonon and isotope scattering but none by spins, and wave-like tunnelling between branches, on forces from r²SCAN", "program": "The DFT code, phono3py 4.13 and FourPhonon 1.3, with our own scripts for the force constants", "known_error": "In our test of r²SCAN near 300 K on 44 crystals that are bonded in three dimensions, it lay typically 13% above single crystals' measured values and 50% above polycrystals', and one in ten was off by a factor of 2. None of those was a metal or a magnet, or held hydrogen."}, "notes": ["The crystal is taken as perfectly ordered, and any mixing of its elements on one kind of site, as in a solid solution, would usually lower the conductivity, and greatly if their masses differ widely.", "The conductivity is a mean over directions, for the perfect lattice as it is at 0 K, whether or not that survives to this temperature.", "The force constants were fitted to the forces in 70 randomly displaced supercells, without the long-range forces of Born charges, for which the crystal's gap in r²SCAN is too narrow.", "The forces are those of the ferromagnetic state that was calculated, at 0 K. Heat that the spins carry is left out, and so is their scattering of phonons. That scattering would lower the lattice's part, above all where the spins are disordered. In our test at 300 K, MnF₂, MnO and MnTe, and NiO and Fe₂O₃ with a U, came out at 0.7 to 1.4 times their measured conductivities, but Cr₂O₃ at 3.4 times.", "The strongest bonds set the cubic forces' share, which says little of a loosely held atom.", "The carriers' medians are weighted by the heat that each mode carries, and that of the free path needn't be the product of the other two. These medians follow whichever modes still carry the heat, so more scattering can raise them.", "Branches are counted from the lowest at each wavevector.", "The phonons' mesh has 315 wavevectors, and a listed mode's share of the heat is that of all its equivalent wavevectors together. The modes nearest Γ also stand for the longer waves that the mesh misses, so their shares, and those of the lowest frequencies, depend on the mesh. The four-phonon rates are sampled at random, so the lifetime and share of a mode that is scattered mostly that way can be far off.", "Tunnelling between branches is in the conductivity, and is left out of the shares of the heat and of the medians.", "An element's sites are numbered in the order in which the structure lists them.", "The heat capacity and the diffusivity too are the vibrations' alone.", "Wavevectors q are in the reciprocal axes of the conventional cell.", "The vibrations are calculated without spin–orbit coupling, which can shift them with such heavy atoms.", "The remaining notes are on the crystal's structure and ground state.", "A partly filled 5f shell has several states in r²SCAN, and a calculation can end in one that is up to 0.1 eV per atom above the lowest, with another gap and another ranking of the magnetic orders.", "The ground state's moments on uranium are the spins alone, without the orbital moments that spin–orbit coupling brings. The real moments on uranium, and their order, may be quite different, or they may vanish.", "r²SCAN puts the filled 5f levels of uranium too high and the empty ones too low, so the real gap may be much wider than r²SCAN's.", "r²SCAN can choose the wrong magnetic order, or give one to a crystal that really has none."], "caution": "The crystal's structure or ground state is in some doubt; see the notes after the results.", "structure": {"cell": {"a": 7.319, "b": 9.52, "c": 6.495}, "sites": [["U", "4c", 0.1188, 0.25, 0.4462], ["V", "4a", 0, 0, 0], ["Se", "4c", 0.4622, 0.25, 0.6447], ["Se", "8d", 0.1805, 0.5622, 0.6642]], "relaxed_in": "r²SCAN", "starting_structure": "a calculated one from the Materials Project"}, "values": {"conductivity_W_per_m_K": 1.9, "conductivity_by_axis_W_per_m_K": {"a": 2.4, "b": 1.8, "c": 1.5}, "isotopically_pure_conductivity_W_per_m_K": 1.9, "conductivity_in_100_nm_grains_W_per_m_K": 1.4, "conductivity_by_axis_within_one_100_nm_grain_W_per_m_K": {"a": 1.8, "b": 1.5, "c": 1.1}, "frequency_below_which_heat_is_carried_in_100_nm_grains_cm-1": {"50%": 51, "90%": 143}, "percent_of_heat_by_the_lowest_three_branches_in_100_nm_grains": 42, "lattice_thermal_diffusivity_mm2_per_s": 1.1, "isochoric_heat_capacity_MJ_per_m3_K": 1.75, "heat_carriers": {"median_free_path_nm": 22, "median_speed_km_per_s": 1.7, "median_lifetime_ps": 12, "percent_of_heat_capacity_that_carries_half_the_heat": 0.89}, "frequency_below_which_heat_is_carried_cm-1": {"50%": 39, "90%": 134}, "percent_of_heat_by_frequency_cm-1": {"0 to 20": 17, "20 to 40": 36, "40 to 60": 14, "60 to 80": 6, "80 to 100": 6, "100 to 120": 6, "120 to 140": 6, "140 to 160": 4, "over 160": 4}, "percent_of_heat_by_branch": {"1": 18, "2": 18, "3": 17, "4": 7, "5": 1, "6": 1, "7 to 60": 38}, "modes_that_carry_the_most_heat": [{"branch": 3, "at": "q = (1/7, 0, 0)", "equivalent_wavevectors": 2, "frequency_cm-1": 29, "speed_km_per_s": 4.3, "lifetime_ps": 37, "percent_of_heat": 4.3}, {"branch": 3, "at": "q = (0, 0, 1/9)", "equivalent_wavevectors": 2, "frequency_cm-1": 19, "speed_km_per_s": 3.2, "lifetime_ps": 71, "percent_of_heat": 3.8}, {"branch": 1, "at": "q = (1/7, 0, 1/9)", "equivalent_wavevectors": 4, "frequency_cm-1": 17, "speed_km_per_s": 2.0, "lifetime_ps": 75, "percent_of_heat": 3.1}, {"branch": 4, "at": "q = (1/7, 1/5, 1/9)", "equivalent_wavevectors": 8, "frequency_cm-1": 44, "speed_km_per_s": 3.3, "lifetime_ps": 12, "percent_of_heat": 2.4}, {"branch": 4, "at": "q = (1/7, 1/5, 0)", "equivalent_wavevectors": 4, "frequency_cm-1": 40, "speed_km_per_s": 3.8, "lifetime_ps": 15, "percent_of_heat": 2.3}, {"branch": 2, "at": "q = (0, 1/5, 1/9)", "equivalent_wavevectors": 4, "frequency_cm-1": 23, "speed_km_per_s": 2.4, "lifetime_ps": 31, "percent_of_heat": 2.0}, {"branch": 3, "at": "q = (1/7, 0, 1/9)", "equivalent_wavevectors": 4, "frequency_cm-1": 37, "speed_km_per_s": 3.9, "lifetime_ps": 12, "percent_of_heat": 1.8}, {"branch": 3, "at": "q = (0, 1/5, 0)", "equivalent_wavevectors": 2, "frequency_cm-1": 26, "speed_km_per_s": 3.4, "lifetime_ps": 22, "percent_of_heat": 1.8}], "heat_capacity_weighted_anharmonic_linewidth_percent_of_frequency": 1.5, "cubic_forces_at_classical_thermal_displacements_percent_of_harmonic": 18, "four_phonon_percent_of_heat_carrying_phonons_scattering": 16, "tunnelling_percent_of_conductivity": 9}, "ground_state": {"method": "r²SCAN", "program": "dft", "energy_above_hull_meV_per_atom": 0, "magnetic_order": "ferromagnetic"}, "notes_on_the_results": {"notes": ["The conductivity would be 22% higher without four-phonon scattering, and unchanged in the relaxation-time approximation.", "Our own correction for the longest sound waves, which phono3py's mesh samples poorly, gives 13% of the conductivity.", "The grains' walls are taken to scatter every phonon. The conductivity in grains includes 0.17 W/(m K) of tunnelling, which was calculated again with the walls' scattering added to the modes' widths. The values by axis within one grain include tunnelling.", "Tunnelling isn't calculated again for the mean values without four-phonon scattering and with one isotope of each element, but is held at 0.17 W/(m K).", "By the fitted force constants, the lowest optical mode at Γ is 37 cm⁻¹, with 68% of its kinetic energy on U and 28% on Se (26% on Se2); and the lowest mode of the waves that double the cell, at q = (0, 1/2, 0), is 27 cm⁻¹, moving the atoms mostly along c, with 58% of its kinetic energy on U and 36% on Se (26% on Se2 and 10% on Se1). Under 40 cm⁻¹ the fit can be off by tens of cm⁻¹, and can hide a weak instability. A mode can be low because its atoms are heavy, so these shares needn't show which atom is held most loosely.", "A separate calculation of its harmonic spectrum, by frozen waves, found no imaginary mode at its own wavevectors.", "The remaining notes are on the crystal's structure and ground state.", "The ground state's band edges weren't searched for again with spin–orbit coupling, so its gap with that may be too wide."]}, "run_times": {"this_property": ["Drawing of randomly displaced supercells: 3 s on 4 vCPUs (Intel Xeon).", "r²SCAN single point, 72 runs (spin-polarised): from 2.0 min (60 atoms, 16 k-points) to 18 min (100 atoms, 18 k-points) on 16 vCPUs, summing to 10 h.", "r²SCAN single point, 2 runs (100 atoms, 40 k-points, spin-polarised): 11 to 15 min each on 32 vCPUs.", "phono3py and FourPhonon, phonon Boltzmann transport with three-phonon scattering and randomly sampled four-phonon processes, after a fit of force constants to given forces (20 atoms, 315 three-phonon q-points): 4.0 min on 16 vCPUs (Intel Xeon).", "Together these used 178 vCPU-hours."]}}